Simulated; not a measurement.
{"title": "Si₃H₈(g) + H* → SiH₃* + Si₂H₆(g), at a surface Si atom on H-covered Si(001)-2×1, strained by −3.0% in its plane", "sort": "exchange with a surface group", "process": "epitaxy on Si from the vapour, or its doping, pretreatment or contamination", "equation": "Si₃H₈(g) + H* → SiH₃* + Si₂H₆(g)", "surface": "H-covered Si(001)-2×1, strained by −3.0% in its plane: rows of dimers, eight to a cell. Each dangling bond bears H. The site is a surface Si atom. In the equation, * marks a group on the surface.", "molecules": ["trisilane"], "series": [{"series": "exchange with a surface group, as the strain changes (reaction: Si₃H₈(g) + H* → SiH₃* + Si₂H₆(g); crystal: Si; face: (001)-2×1; cover of the other sites: H; at a surface Si atom)", "what_changes": "the strain", "here": "strained by −3.0% in its plane"}, {"series": "exchange with a surface group, as the reaction changes (crystal: Si; face: (001)-2×1; cover of the other sites: H; strain: strained by −3.0% in its plane; at a surface Si atom)", "what_changes": "the reaction", "here": "Si₃H₈(g) + H* → SiH₃* + Si₂H₆(g)"}], "method": {"slab": "The slab has 7 atomic layers, and was built, before its strain, at the bulk's r²SCAN+rVV10 lattice constants. Its lowest two layers are held, as is the underside's ending of H. The top's reconstruction and cover were chosen, and weren't tested against others. For this record DFT relaxed all but the 64 held atoms of the slab's 160 (Si₁₁₂H₄₈), in a periodic cell of 14.91 by 14.91 Å at 90° (2.22 nm²) that is 27.5 Å high.", "dft": "Plane-wave PAW DFT in our DFT code, with a cutoff of 510 eV (around which the plane waves fade out), the single k-point (0.25, 0.25), Gaussian smearing of 0.02 eV and a dipole correction. Each gas is one molecule in a box, at the same cutoff. Structures were converged on r²SCAN+rVV10's own forces, to 0.03 eV/Å unless a doubt says otherwise, by our optimiser, in which a learned potential only chooses the next point. Each energy is then a single point with a search for lower electronic states, magnetic ones included. The values in HSE06-D3(BJ), rev-vdW-DF2, RPBE and ωB97M-V are such single points on r²SCAN+rVV10's structures, and not those methods' own minima or saddles. RPBE has no dispersion term, so can put a state that dispersion binds, as it does a large adsorbed molecule, far too high.", "search": "Paths were searched with the potential PET-MAD (PET-MAD-S 1.6, learned from r²SCAN without spin), with D3(BJ) added. From 2 choices of reacting atoms it relaxed 112 poses with the bonds half made, tried to climb from 16 of them to saddles, and drove the bonds from 10 other starts, and found 16 paths, repeats included. The choices were of these sorts: the two bonds swap partners; the molecule's Si atom gives one of its own H atoms to the leaving group, and takes the surface's. 3 of the lowest paths were then tried in DFT. The record gives one that runs downhill from the gas if there is one, and otherwise the lowest, preferring those without side reactions. Each saddle has a negative curvature in DFT, and was followed down on both sides. A lower path, or another reaction altogether, may exist. Any barrier between the gas and the path's start wasn't searched for in DFT.", "clusters": "A value “on a cluster” is the slab's in ωB97M-V, plus the named method's less ωB97M-V's on H18Si7, which is cut from each structure around the reacting atoms, with H on its 8 cut bonds. A gas is its own cluster. Those runs are our DFT code's, all-electron and scalar-relativistic, with the functionals in x2c-TZVPPall with added diffuse functions, and with no counterpoise correction. CCSD(T) is on restricted Hartree–Fock orbitals, with a frozen core and frozen natural orbitals, in x2c-TZVPPall, and MP2 adds the step to x2c-QZVPPall with diffuse functions, without extrapolating. Whatever the cluster leaves out, such as most of a molecule's binding by dispersion, stays the hybrid's. As a test of the cut, the change from r²SCAN+rVV10 to ωB97M-V in the barrier differs by 0.07 eV between cluster and slab, or 4% of that value.", "zero_point_terms": "They are harmonic, from the vibrations of 17 atoms at and around the reacting bonds, with all the others held. Each is for r²SCAN+rVV10's own states, and needn't suit a method whose value is between others.", "warnings": "The optimiser's points go through the program's interface for dynamics, which can warn of a trajectory's energy whenever the search jumps to an unrelated structure. A real change of electronic state at a given structure shows against its single point, and is then listed as a doubt."}, "known_errors": ["This sort of step hasn't been checked against measurements. Where 17 of our saddles' energies from the gas were set against experiments, mostly for small molecules on silicon and metals, r²SCAN+rVV10 was off by 0.38 eV on average (70% of their mean size), and too low in 16. On the same structures the error was 0.30 eV (55%) in rev-vdW-DF2, 0.28 eV (51%) in RPBE.", "In 94 random steps of this kind, a second search with two to four times the tries found a path more than 0.1 eV lower, or one with no barrier, in 6, where barriers averaged 1.0 eV. Six slower ones hadn't ended, and neither search can find a mechanism that wasn't among its routes.", "On our structures, mostly of non-metals, VASP's single points repeated 133 of r²SCAN+rVV10's barriers to 0.008 eV on average (1% of their mean size), and 159 reaction energies to 0.012 eV (1%). A finer k-mesh moved such values by under 0.01 eV on average (under 1%), and by 0.17 eV at most.", "Energies are electronic ones, extrapolated to no smearing, with no zero-point, thermal or entropy terms and no spin–orbit coupling. They hold for this slab and coverage, and the slab's size wasn't varied for this case."], "doubts": ["Some of these results are doubtful; see the notes after them."], "reacting_bonds": {"site_and_mechanism": "the molecule's Si atom gives one of its own H atoms to the leaving group, and takes the surface's", "bonds_to_form": ["Si162–Si11", "Si162–H159", "H163–Si161"], "bonds_to_break": ["Si162–Si161", "Si162–H163", "Si11–H159"]}, "outcome": "One saddle was found on the path.", "values": [{"quantity": "barrier", "definition": "The energy of the saddle less that of the adsorbed complex. The path itself starts 1.76 eV above the latter, and no barrier between those two was calculated.", "eV": {"r²SCAN+rVV10": 1.92, "CCSD(T) on a cluster": 2.09, "HSE06-D3(BJ)": 1.99, "rev-vdW-DF2": 1.77, "RPBE": 1.4, "ωB97M-V": 2.02}, "agreement": "The slab's 4 methods with dispersion span 0.25 eV, or 13% of r²SCAN+rVV10's value.", "zero_point_term_to_add_eV": {"r²SCAN+rVV10": -0.07}}, {"quantity": "saddle's energy from the gas", "definition": "The energy of the saddle less that of the reactants apart. It's negative where the saddle lies below the gas's level.", "eV": {"r²SCAN+rVV10": 1.54, "CCSD(T) on a cluster": 1.56, "HSE06-D3(BJ)": 1.37, "rev-vdW-DF2": 1.37, "RPBE": 1.88, "ωB97M-V": 1.46}, "agreement": "The slab's 4 methods with dispersion agree on the sign, and span 0.17 eV, or 11% of r²SCAN+rVV10's value. RPBE, without dispersion, has the same sign as r²SCAN+rVV10.", "zero_point_term_to_add_eV": {"r²SCAN+rVV10": -0.03}}, {"quantity": "reverse barrier", "definition": "The energy of the saddle less that of the path's end.", "eV": {"r²SCAN+rVV10": 2.04, "CCSD(T) on a cluster": 2.23, "HSE06-D3(BJ)": 2.13, "rev-vdW-DF2": 1.92, "RPBE": 1.67, "ωB97M-V": 2.12}, "agreement": "The slab's 4 methods with dispersion span 0.21 eV, or 10% of r²SCAN+rVV10's value.", "zero_point_term_to_add_eV": {"r²SCAN+rVV10": -0.05}}, {"quantity": "largest rise", "definition": "Each method's own largest rise from one state to a later one, between the reactants and the products, among the states that it calculated. In r²SCAN+rVV10 it's from the adsorbed complex to the saddle.", "eV": {"r²SCAN+rVV10": 1.92, "CCSD(T) on a cluster": 2.09, "HSE06-D3(BJ)": 1.99, "rev-vdW-DF2": 1.77, "RPBE": 1.88, "ωB97M-V": 2.02}, "agreement": "The slab's 4 methods with dispersion span 0.25 eV, or 13% of r²SCAN+rVV10's value.", "zero_point_term_to_add_eV": {"r²SCAN+rVV10": -0.07}}, {"quantity": "adsorption energy", "definition": "The energy of the adsorbed complex less that of the reactants apart. It's negative where the gas binds, before it reacts. Only places near the reacting sites were searched.", "eV": {"r²SCAN+rVV10": -0.38, "CCSD(T) on a cluster": -0.53, "HSE06-D3(BJ)": -0.62, "rev-vdW-DF2": -0.4, "RPBE": 0.48, "ωB97M-V": -0.56}, "agreement": "The slab's 4 methods with dispersion agree on the sign, and span 0.24 eV, or 63% of r²SCAN+rVV10's value. RPBE, without dispersion, has the opposite sign to r²SCAN+rVV10.", "zero_point_term_to_add_eV": {"r²SCAN+rVV10": 0.04}}, {"quantity": "reaction energy", "definition": "The energy of the products apart less that of the reactants apart. It's negative where the step releases energy. The surface after was relaxed from this path's end, and may not be in its lowest form.", "eV": {"r²SCAN+rVV10": -0.22, "CCSD(T) on a cluster": -0.28, "HSE06-D3(BJ)": -0.33, "rev-vdW-DF2": -0.25, "RPBE": -0.05, "ωB97M-V": -0.27}, "agreement": "The slab's 4 methods with dispersion agree on the sign, and span 0.11 eV, or 50% of r²SCAN+rVV10's value. RPBE, without dispersion, has the same sign as r²SCAN+rVV10.", "zero_point_term_to_add_eV": {"r²SCAN+rVV10": 0.0}}, {"quantity": "reaction energy before anything leaves", "definition": "The energy of the path's end less that of the reactants apart.", "eV": {"r²SCAN+rVV10": -0.5, "CCSD(T) on a cluster": -0.67, "HSE06-D3(BJ)": -0.76, "rev-vdW-DF2": -0.55, "RPBE": 0.21, "ωB97M-V": -0.66}, "agreement": "The slab's 4 methods with dispersion agree on the sign, and span 0.26 eV, or 52% of r²SCAN+rVV10's value. RPBE, without dispersion, has the opposite sign to r²SCAN+rVV10.", "zero_point_term_to_add_eV": {"r²SCAN+rVV10": 0.03}}, {"quantity": "desorption energy of what leaves", "definition": "The energy of the products apart less that of the path's end. It includes the surface's relaxation afterwards, and no barrier to it was searched for.", "eV": {"r²SCAN+rVV10": 0.28, "CCSD(T) on a cluster": 0.39, "HSE06-D3(BJ)": 0.44, "rev-vdW-DF2": 0.3, "RPBE": -0.26, "ωB97M-V": 0.39}, "agreement": "The slab's 4 methods with dispersion agree on the sign, and span 0.16 eV, or 57% of r²SCAN+rVV10's value. RPBE, without dispersion, has the opposite sign to r²SCAN+rVV10.", "zero_point_term_to_add_eV": {"r²SCAN+rVV10": -0.03}}], "rate_constants": {"about": "log₁₀ of rates in s⁻¹ over one saddle at one site, by harmonic transition-state theory. Each takes its method's energies, and r²SCAN+rVV10's quantum vibrations of the atoms that the zero-point terms cover, with those under 50 cm⁻¹ raised to that. The spread is that of the methods with dispersion. It isn't the whole error, since tunnelling, other paths, anharmonic motion and the other atoms' entropy are left out. None is given where a barrier is too low for the theory, or from a molecule that the method binds by under 3kT. They haven't been checked against measurements, and aren't rates of growth or etching.", "tables": [{"of": "From the gas over the saddle. It's for a free site and an ideal gas at 1 Torr, and holds while adsorbed molecules mostly desorb again. None is given where they would mostly fill the site.", "rates": [{"celsius": 400, "log10_per_second": {"r²SCAN+rVV10": -10.4, "CCSD(T) on a cluster": -10.5, "HSE06-D3(BJ)": -9.1, "rev-vdW-DF2": -9.1, "RPBE": -13.0, "ωB97M-V": -9.8}, "spread_in_decades": 1.4}, {"celsius": 600, "log10_per_second": {"r²SCAN+rVV10": -7.6, "CCSD(T) on a cluster": -7.7, "HSE06-D3(BJ)": -6.6, "rev-vdW-DF2": -6.6, "RPBE": -9.6, "ωB97M-V": -7.1}, "spread_in_decades": 1.1}, {"celsius": 800, "log10_per_second": {"r²SCAN+rVV10": -5.8, "CCSD(T) on a cluster": -5.9, "HSE06-D3(BJ)": -5.0, "rev-vdW-DF2": -5.0, "RPBE": -7.4, "ωB97M-V": -5.4}, "spread_in_decades": 0.9}, {"celsius": 1000, "log10_per_second": {"r²SCAN+rVV10": -4.6, "CCSD(T) on a cluster": -4.6, "HSE06-D3(BJ)": -3.9, "rev-vdW-DF2": -3.9, "RPBE": -5.9, "ωB97M-V": -4.2}, "spread_in_decades": 0.7}]}, {"of": "From the adsorbed complex over the saddle. The molecule can desorb instead, so this doesn't rank gases by how readily they react.", "rates": [{"celsius": 400, "log10_per_second": {"r²SCAN+rVV10": -1.0, "CCSD(T) on a cluster": -2.3, "HSE06-D3(BJ)": -1.5, "rev-vdW-DF2": 0.1, "RPBE": null, "ωB97M-V": -1.7}, "spread_in_decades": 2.4}, {"celsius": 600, "log10_per_second": {"r²SCAN+rVV10": 2.2, "CCSD(T) on a cluster": 1.3, "HSE06-D3(BJ)": 1.8, "rev-vdW-DF2": 3.1, "RPBE": null, "ωB97M-V": 1.7}, "spread_in_decades": 1.8}, {"celsius": 800, "log10_per_second": {"r²SCAN+rVV10": 4.3, "CCSD(T) on a cluster": 3.5, "HSE06-D3(BJ)": 3.9, "rev-vdW-DF2": 5.0, "RPBE": null, "ωB97M-V": 3.8}, "spread_in_decades": 1.5}, {"celsius": 1000, "log10_per_second": {"r²SCAN+rVV10": 5.6, "CCSD(T) on a cluster": 5.0, "HSE06-D3(BJ)": 5.4, "rev-vdW-DF2": 6.2, "RPBE": null, "ωB97M-V": 5.3}, "spread_in_decades": 1.2}]}, {"of": "Backwards from the path's end over the saddle. The molecule can desorb instead, so this doesn't rank gases by how readily they react.", "rates": [{"celsius": 400, "log10_per_second": {"r²SCAN+rVV10": -3.0, "CCSD(T) on a cluster": -4.4, "HSE06-D3(BJ)": -3.7, "rev-vdW-DF2": -2.1, "RPBE": null, "ωB97M-V": -3.6}, "spread_in_decades": 2.3}, {"celsius": 600, "log10_per_second": {"r²SCAN+rVV10": 0.4, "CCSD(T) on a cluster": -0.7, "HSE06-D3(BJ)": -0.1, "rev-vdW-DF2": 1.1, "RPBE": null, "ωB97M-V": -0.1}, "spread_in_decades": 1.8}, {"celsius": 800, "log10_per_second": {"r²SCAN+rVV10": null, "CCSD(T) on a cluster": 1.7, "HSE06-D3(BJ)": 2.1, "rev-vdW-DF2": null, "RPBE": null, "ωB97M-V": 2.2}}, {"celsius": 1000, "log10_per_second": {"r²SCAN+rVV10": null, "CCSD(T) on a cluster": 3.3, "HSE06-D3(BJ)": 3.6, "rev-vdW-DF2": null, "RPBE": null, "ωB97M-V": 3.7}}]}]}, "states": {"about": "All of these are r²SCAN+rVV10's, unless a key names another method. An atom's number is its place in the cell, and a bonded neighbour is any atom within about 1.3 times the sum of the covalent radii, which at a saddle can be a mere contact. Energies count from the surface before the step, with any arriving gas far away. An imaginary wavenumber is from DFT's curvature along a direction that the optimiser's model gave, so its size is a lower limit. Stiff vibrations are the harmonic ones above 1300 cm⁻¹, of the atoms around the reacting bonds alone. Bader's charges are left out where their basins were doubtful, and on a slab with covalent bonds between like atoms, where their signs can mislead. Löwdin's are on another scale, and are too positive by the electrons that their orbitals miss, as their mean shows. A slab's gap and edges are those of the whole thin slab at its k-points, surface states and underside included, so they aren't the material's own. Those points omit Γ, so they can overstate even the slab's gap, and serve only to compare states. Where a molecule has no bound empty level, its LUMO is a state of its box. The dipole is the whole cell's, and is positive where its positive end is on top.", "in_order": [{"state": "the surface before the step", "is": "a minimum", "lengths_Å": {"Si11–H159": 1.49}, "stiff_vibrations_per_cm": [2159, 2165], "bonded_neighbours_Å": {"Si11": "H159 1.49, Si23 2.33, Si27 2.33, Si12 2.40", "H159": "Si11 1.49"}, "loewdin_charges_e": {"Si11": 0.15, "H159": -0.04, "mean of all atoms": 0.04}, "gap_eV": {"r²SCAN+rVV10": 1.74, "HSE06-D3(BJ)": 2.22}, "band_edges_from_the_vacuum_eV": {"r²SCAN+rVV10": {"highest_filled": -5.13, "lowest_empty": -3.39}, "HSE06-D3(BJ)": {"highest_filled": -5.39, "lowest_empty": -3.17}}, "dipole_e_Å": 0.26}, {"state": "the arriving gas", "is": "a molecule of Si₃H₈", "lengths_Å": {"H163–Si161": 3.19, "Si162–Si161": 2.34, "Si162–H163": 1.48}, "stiff_vibrations_per_cm": [2191, 2198, 2209, 2213, 2217, 2218, 2220, 2222], "bonded_neighbours_Å": {"Si161": "H171 1.49, H170 1.49, Si162 2.34, Si166 2.34", "Si162": "H163 1.48, H165 1.49, H164 1.49, Si161 2.34", "H163": "Si162 1.48"}, "loewdin_charges_e": {"Si161": 0.24, "Si162": 0.4, "H163": -0.06, "mean of all atoms": 0.05}, "homo_lumo_gap_eV": {"r²SCAN+rVV10": 6.35, "HSE06-D3(BJ)": 6.88}}, {"state": "the adsorbed complex", "is": "a minimum off the path, the lowest that was found with the gas whole, which may lie at another site", "energy_eV": -0.38, "lengths_Å": {"H163–Si161": 3.18, "Si162–Si161": 2.34, "Si162–H163": 1.49, "Si166–H159": 2.7, "Si161–H159": 2.75}, "bonded_neighbours_Å": {"H159": "Si11 1.49", "Si161": "H171 1.49, H170 1.49, Si162 2.34, Si166 2.35", "Si162": "H165 1.49, H164 1.49, H163 1.49, Si161 2.34", "H163": "Si162 1.49", "Si166": "H167 1.49, H168 1.49, H169 1.49, Si161 2.35"}, "loewdin_charges_e": {"H159": -0.08, "Si161": 0.22, "Si162": 0.39, "H163": -0.08, "Si166": 0.38, "mean of all atoms": 0.04}, "gap_eV": {"r²SCAN+rVV10": 1.74, "HSE06-D3(BJ)": 2.22}, "dipole_e_Å": 0.21}, {"state": "the path's start", "is": "a minimum", "energy_eV": 1.38, "lengths_Å": {"Si162–Si11": 4.41, "Si162–H159": 3.63, "H163–Si161": 1.98, "Si162–Si161": 2.51, "Si162–H163": 1.53, "Si11–H159": 1.49}}, {"state": "the saddle", "is": "a saddle", "energy_eV": 1.54, "lengths_Å": {"Si162–Si11": 3.59, "Si162–H159": 2.26, "H163–Si161": 1.62, "Si162–Si161": 2.83, "Si162–H163": 1.66, "Si11–H159": 1.52}, "angles_deg": {"Si161–Si162–Si11": 145, "H163–Si162–Si11": 169, "H159–Si11–Si162": 23, "Si161–Si162–H159": 153, "H163–Si162–H159": 176, "Si11–H159–Si162": 142, "Si162–Si161–H163": 31, "Si162–H163–Si161": 119}, "imaginary_wavenumber_per_cm": 42, "bonded_neighbours_Å": {"Si11": "H159 1.52, Si27 2.32, Si23 2.33, Si12 2.39", "H159": "Si11 1.52", "Si161": "H170 1.48, H171 1.49, H163 1.62, Si166 2.33, Si162 2.83", "Si162": "H164 1.52, H165 1.52, H163 1.66, Si161 2.83", "H163": "Si161 1.62, Si162 1.66"}, "loewdin_charges_e": {"Si11": 0.17, "H159": -0.07, "Si161": 0.49, "Si162": 0.11, "H163": -0.05, "mean of all atoms": 0.04}, "gap_eV": {"r²SCAN+rVV10": 1.74, "HSE06-D3(BJ)": 2.22}, "dipole_e_Å": 0.33}, {"state": "the path's end", "is": "a minimum", "energy_eV": -0.5, "lengths_Å": {"Si162–Si11": 2.34, "Si162–H159": 1.49, "H163–Si161": 1.49, "Si162–Si161": 5.36, "Si162–H163": 4.08, "Si11–H159": 3.17}, "bonded_neighbours_Å": {"Si11": "Si27 2.33, Si23 2.33, Si162 2.34, Si12 2.40", "H159": "Si162 1.49", "Si161": "H170 1.48, H163 1.49, H171 1.49, Si166 2.34", "Si162": "H164 1.49, H159 1.49, H165 1.49, Si11 2.34", "H163": "Si161 1.49"}, "loewdin_charges_e": {"Si11": 0.0, "H159": -0.06, "Si161": 0.38, "Si162": 0.41, "H163": -0.07, "mean of all atoms": 0.04}, "gap_eV": {"r²SCAN+rVV10": 1.74, "HSE06-D3(BJ)": 2.22}, "dipole_e_Å": 0.24}, {"state": "the surface after the step", "is": "a minimum", "lengths_Å": {"Si162–Si11": 2.33, "Si162–H159": 1.49, "Si11–H159": 3.17}, "stiff_vibrations_per_cm": [2156, 2203, 2212, 2217], "bonded_neighbours_Å": {"Si11": "Si27 2.33, Si23 2.33, Si162 2.33, Si12 2.40", "H159": "Si162 1.49", "Si162": "H164 1.49, H159 1.49, H165 1.49, Si11 2.33"}, "loewdin_charges_e": {"Si11": 0.0, "H159": -0.06, "Si162": 0.41, "mean of all atoms": 0.04}, "gap_eV": {"r²SCAN+rVV10": 1.74, "HSE06-D3(BJ)": 2.22}, "band_edges_from_the_vacuum_eV": {"r²SCAN+rVV10": {"highest_filled": -5.14, "lowest_empty": -3.4}, "HSE06-D3(BJ)": {"highest_filled": -5.4, "lowest_empty": -3.18}}, "dipole_e_Å": 0.25}, {"state": "the leaving gas", "is": "a molecule of Si₂H₆", "lengths_Å": {"H163–Si161": 1.48}, "stiff_vibrations_per_cm": [2208, 2215, 2216, 2217, 2225, 2226], "bonded_neighbours_Å": {"Si161": "H170 1.48, H163 1.48, H171 1.48, Si166 2.33", "H163": "Si161 1.48"}, "loewdin_charges_e": {"Si161": 0.4, "H163": -0.07, "mean of all atoms": 0.05}, "homo_lumo_gap_eV": {"r²SCAN+rVV10": 7.19, "HSE06-D3(BJ)": 7.46}}]}, "structures": {"about": "Positions in Å of the reacting groups and the atoms that hold them, with the vacuum along +z. The slab is periodic in its plane, so two bonded atoms may be printed a cell apart. The minima and saddles are r²SCAN+rVV10's.", "the path's start": "Si11 8.13 7.46 15.21; Si12 10.53 7.45 15.20; Si23 7.55 5.59 13.94; Si27 7.55 9.32 13.94; H159 7.55 7.45 16.58; Si161 8.85 11.14 19.95; Si162 9.77 9.01 18.99; H163 8.77 9.17 20.13; H164 9.06 9.89 18.00; H165 10.79 10.00 19.51; Si166 9.73 13.01 18.87; H167 9.27 14.28 19.50; H168 11.21 12.97 18.91; H169 9.30 13.02 17.45; H170 7.36 11.15 19.81; H171 9.17 11.22 21.40", "the saddle": "Si11 8.14 7.47 15.18; Si12 10.53 7.46 15.20; Si23 7.54 5.59 13.94; Si27 7.55 9.33 13.92; H159 7.58 7.46 16.59; Si161 8.14 10.32 20.61; Si162 7.96 8.25 18.68; H163 8.18 8.74 20.25; H164 6.99 9.39 18.42; H165 9.19 9.00 18.19; Si166 9.47 11.88 19.51; H167 9.59 13.10 20.35; H168 10.82 11.29 19.33; H169 8.90 12.25 18.19; H170 6.72 10.68 20.77; H171 8.71 10.09 21.97", "the path's end": "Si11 8.13 7.46 15.21; Si12 10.52 7.46 15.19; Si23 7.55 5.60 13.95; Si27 7.56 9.31 13.92; H159 7.76 6.32 18.15; Si161 6.03 12.65 18.40; Si162 7.37 7.56 17.42; H163 5.84 11.18 18.50; H164 5.89 7.71 17.49; H165 8.00 8.72 18.09; Si166 8.24 13.24 18.90; H167 8.34 14.69 19.21; H168 8.69 12.48 20.09; H169 9.15 12.94 17.77; H170 5.66 13.08 17.02; H171 5.10 13.32 19.36"}, "notes_on_the_results": {"doubts": ["The path's start lies 1.76 eV above the adsorbed complex. No path up to it was converged, so a higher saddle may lie there. Or a much easier way may start from that complex.", "Another proposed path, which might be lower, came to nothing in DFT. The path has a hump, at which no saddle was found."]}, "run_times": ["relaxations with the learned potential PET-MAD and D3(BJ) (160 atoms): 23 s on 8 vCPUs (AMD EPYC).", "search for the step's paths with the learned potential PET-MAD and D3(BJ) (171 atoms): 4,893 s on 16 vCPUs (AMD EPYC).", "r²SCAN+rVV10 relaxation in our DFT code, with the learned potential PET-MAD choosing the steps, 5 runs (160 to 171 atoms): 62 to 124 s each on 16 vCPUs (AMD EPYC).", "r²SCAN+rVV10 single point in our DFT code, with a search for lower electronic states, 8 runs (160 to 171 atoms): 105 to 196 s each on 16 vCPUs (AMD EPYC, Intel Xeon).", "r²SCAN+rVV10 relaxation of a molecule in our DFT code, with the learned potential PET-MAD choosing the steps, 2 runs (8 to 11 atoms): 15 to 22 s each on 8 vCPUs (AMD EPYC).", "r²SCAN+rVV10 single point of a molecule in our DFT code, with a search for lower electronic states, 2 runs (8 to 11 atoms): 21 to 31 s each on 8 vCPUs (AMD EPYC).", "r²SCAN+rVV10 search for saddles and their ends in our DFT code, with the learned potential PET-MAD choosing the steps (171 atoms): 7,256 s on 16 vCPUs (AMD EPYC).", "rev-vdW-DF2 single point of a molecule in our DFT code, with a search for lower electronic states, 2 runs (8 to 11 atoms): 13 s each on 8 vCPUs (AMD EPYC).", "RPBE single point of a molecule in our DFT code, with a search for lower electronic states, 2 runs (8 to 11 atoms): 7 to 8 s each on 8 vCPUs (AMD EPYC).", "HSE06-D3(BJ) single point of a molecule in our DFT code, with a search for lower electronic states, 2 runs (8 to 11 atoms): 15 to 28 s each on 8 vCPUs (AMD EPYC).", "ωB97M-V single point of a molecule in our DFT code, with a search for lower electronic states, 2 runs (8 to 11 atoms): 57 to 118 s each on 8 vCPUs (AMD EPYC, Intel Xeon).", "rev-vdW-DF2 single point in our DFT code, with a search for lower electronic states (160 atoms): 97 s on 16 vCPUs (AMD EPYC).", "RPBE single point in our DFT code, with a search for lower electronic states (160 atoms): 101 s on 16 vCPUs (AMD EPYC).", "HSE06-D3(BJ) single point in our DFT code, with a search for lower electronic states (160 atoms): 19 s on one H200.", "ωB97M-V single point in our DFT code, with a search for lower electronic states (160 atoms): 62 s on one H200.", "rev-vdW-DF2 single points on 4 structures in our DFT code, with a search for lower electronic states (171 atoms): 365 s on 16 vCPUs (AMD EPYC).", "RPBE single points on 4 structures in our DFT code, with a search for lower electronic states (171 atoms): 513 s on 16 vCPUs (Intel Xeon).", "HSE06-D3(BJ) single points on 4 structures in our DFT code, with a search for lower electronic states (171 atoms): 75 s on one H200.", "ωB97M-V single points on 4 structures in our DFT code, with a search for lower electronic states (171 atoms): 259 s on one H200.", "r²SCAN+rVV10 force constants by finite differences in our DFT code, 5 runs (160 to 171 atoms): 660 to 1,574 s each on 16 vCPUs (AMD EPYC, Intel Xeon).", "r²SCAN+rVV10 force constants by finite differences in our DFT code, 2 runs (8 to 11 atoms): 102 to 328 s each on 8 vCPUs (AMD EPYC).", "single points of a molecule or a capped cluster in HSE06-D3(BJ), ωB97M-V, r²SCAN+rVV10, in a triple-zeta basis, in our DFT code, 7 runs (8 to 25 atoms): 5 to 35 s each on 8 vCPUs (AMD EPYC, Intel Xeon).", "CCSD(T) of a molecule or a capped cluster in a triple-zeta basis, with MP2 in a quadruple-zeta one, in our DFT code, 4 runs (8 to 17 atoms): 17 to 113 s each on 8 vCPUs (AMD EPYC, Intel Xeon).", "CCSD(T) of a molecule or a capped cluster in a triple-zeta basis, with MP2 in a quadruple-zeta one, in our DFT code, 3 runs (25 atoms): 99 to 119 s each on 16 vCPUs (AMD EPYC)."]}